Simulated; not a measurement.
{"formula": "C8H10N6O2", "space_group": "P2_1/c", "property": "orbital make-up of the electronic states", "method": {"name": "r²SCAN+rVV10, with Löwdin's projections of the states", "program": "our DFT code", "known_error": "In our tests on 61 crystals, our DFT code and VASP agreed within 0.05 eV on a centre and 1 point on a share nine times in ten, but another choice of orbitals often changes a share by 10 to 60% of itself, and typically moves a centre by 0.1 eV, or by 0.3 for an early metal's d and 0.7 for a metal's p."}, "notes": ["Our DFT code projects the states on free atoms' orbitals, made orthogonal by Löwdin's method, and our own script averages over energy, so counts and shares are approximate.", "A shell's centre is the mean energy of the middle 80% of its filled states, over all its element's atoms, and its marks are the means around their 10% and 90% points. Its count includes its share of the bonds, so a formally empty shell has one too.", "What a shell has below the lowest energy that is counted, as in the 2s bands of N, O and F, is left out, so its count can be short.", "Energies are from the valence-band top, and states are counted down to −12 eV. A shell may have gaps between its marks, so its centre is a mean and needn't be a level. Weight in a distant band can pull a mark far out, and the centre too.", "The shares of the highest filled and the lowest empty state are means over any states that are degenerate with them. Those within 0.3 eV can differ, since a flatter band nearby can outweigh that state.", "The rest of the states lies in shells that aren't named, such as most elements' outer s, or in no orbital, as between the atoms.", "The remaining notes are on the crystal's structure and ground state.", "In a crystal of molecules, the gap in r²SCAN+rVV10 was typically 35 to 45% narrower than by G₀W₀ in our tests."], "values": {"filled_shells": {"C 2p": {"electrons_per_atom": 2.6, "centre_eV": -5.73, "lower_mark_eV": -9.3, "upper_mark_eV": -1.6}, "H 1s": {"electrons_per_atom": 0.7, "centre_eV": -5.86, "lower_mark_eV": -9.3, "upper_mark_eV": -3.0}, "O 2p": {"electrons_per_atom": 4.7, "centre_eV": -3.02, "lower_mark_eV": -6.6, "upper_mark_eV": -0.9}, "N 2p": {"electrons_per_atom": 2.9, "centre_eV": -5.78, "lower_mark_eV": -8.5, "upper_mark_eV": -0.7}}, "shares_within_0.3_eV_of_the_valence_band_top_percent": {"N 2p": 53, "C 2p": 36, "H 1s": 6, "O 2p": 4, "the rest": 2}, "shares_within_0.3_eV_of_the_conduction_band_bottom_percent": {"N 2p": 87, "H 1s": 5, "C 2p": 3, "the rest": 5}, "shares_of_the_highest_filled_state_percent": {"N 2p": 55, "C 2p": 33, "H 1s": 6, "O 2p": 4, "the rest": 2}, "shares_of_the_lowest_empty_state_percent": {"N 2p": 86, "H 1s": 5, "C 2p": 4, "the rest": 4}}, "structure": {"cell": {"a": 3.936, "b": 8.959, "c": 13.274, "beta": 94.61}, "sites": [["C", "4e", 0.0405, 0.156, 0.0233], ["C", "4e", 0.0677, 0.6025, 0.5833], ["C", "4e", 0.1913, 0.5991, 0.3166], ["C", "4e", 0.2237, 0.0079, 0.7355], ["H", "4e", 0.0356, 0.1786, 0.8631], ["H", "4e", 0.0829, 0.7618, 0.4625], ["H", "4e", 0.1026, 0.116, 0.7247], ["H", "4e", 0.3167, 0.1731, 0.0322], ["H", "4e", 0.3458, 0.6053, 0.5967], ["O", "4e", 0.2904, 0.7299, 0.3092], ["N", "4e", 0.0541, 0.5486, 0.4015], ["N", "4e", 0.3887, 0.5395, 0.1609], ["N", "4e", 0.4649, 0.0833, 0.4026]], "relaxed_in": "r²SCAN+rVV10", "starting_structure": "a measured one from the Crystallography Open Database"}, "ground_state": {"method": "r²SCAN+rVV10", "program": "our DFT code", "energy_above_hull_meV_per_atom": 321, "magnetic_order": "none"}, "run_times": {"this_property": ["Our DFT code, r²SCAN+rVV10 single point with density of states (52 atoms, 63 k-points, 490-point k-mesh for the density of states): 68 s on 16 vCPUs (AMD EPYC)."]}}